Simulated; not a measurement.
{"formula": "Al", "space_group": "P6_3/mmc", "property": "dilute substitutional solute", "of": {"solute": "Au"}, "method": {"name": "r²SCAN supercell, relaxed in a fixed cell and corrected for its strain", "program": "dft", "known_error": "In pure non-magnetic metals, plain r²SCAN missed 22 measured heats of solution by 0.13 eV on average and up to 0.5, 32 changes of volume by 0.6 Å³ and up to 3.8, with transition metals' the worst, and 18 bindings with a vacancy by 0.07 eV and up to 0.2, and all three heats at saturation were 0.3 to 0.7 eV too high."}, "notes": ["One atom of Au took the place of one of Al in a supercell of 48 atoms that repeats every 9.3 Å, and the atoms were relaxed in the fixed cell."], "caution": "The crystal's structure or ground state is in some doubt; see the notes after the results.", "values": {"replaces": "Al", "heat_of_solution_from_its_element_eV": -0.32, "the_same_with_the_replaced_atom_put_in_its_reference_form_eV": -0.36, "heat_of_solution_at_saturation_eV": null, "change_of_volume_Å3_per_solute_atom": 0.3, "strongest_binding_with_a_neighbouring_vacancy_eV": 0.24}, "structure": {"cell": {"a": 2.818, "c": 4.658}, "sites": [["Al", "2c", "1/3", "2/3", 0.25]], "relaxed_in": "r²SCAN", "starting_structure": "a calculated one from the Materials Cloud three-dimensional crystals database, as copied in the data set Massive Atomic Diversity"}, "ground_state": {"method": "r²SCAN", "program": "dft", "energy_above_hull_meV_per_atom": 39, "magnetic_order": "none"}, "notes_on_the_results": {"notes": ["Its heat of solution is −0.32 eV, counted from fcc Au (space group Fm-3m), so dissolving it gives off heat. At saturation the heat is 1.13 eV, with a chemical potential, counted from the element at 0 K, of −1.45 eV for Au, in equilibrium with elemental Al and solid AuAl₂ from the Materials Project. The higher the heat at saturation, the less dissolves. The host lies 39 meV per atom above the reference form of its element. The replaced atom is counted as joining the host itself, but the solute's chemical potential at saturation is the one beside that form, so where a compound sets it, that heat is lower than it would be beside the host. The heat at saturation isn't settled for this form of the host, and is only for information.", "Relaxing moves the nearest atoms: 12 Al by under 0.01 Å. The Au stays on the site, and as nearest neighbours has 12 Al at 2.82 to 2.85 Å. By the cell's stress and the host's bulk modulus, each atom of Au would swell the crystal by 0.3 Å³, or 2% of a mean atom's volume. This state has no moments, and no run started with one on the solute.", "Its binding energy with a vacancy of Al at 2.84 Å is 0.24 eV, so they attract. There the Au moves 0.16 Å towards the empty site. With other neighbours it is 0.20 eV for Al at 2.82 Å. Each is counted from the solute and the vacancy in cells of their own, with every cell corrected for its strain.", "No site between the atoms was calculated. Each cell was relaxed again after the Au, or a lone vacancy's neighbour, had been pushed 0.3 Å off its place, so that no symmetry could hold it. That gained no more than 0.02 eV. A lower form may still have been missed. Zero-point motion and the entropy of vibrations are left out.", "The remaining notes are on the crystal's structure and ground state.", "Another structure of this formula, a measured one (COD 9012002) in space group Fm-3m, lies 38 meV per atom below the crystal."]}, "run_times": {"this_property": ["Choice of a supercell: 3 s on 16 vCPUs (AMD EPYC).", "r²SCAN single point, 3 runs (2 atoms, 6,048 k-points): 6 s each on 4 vCPUs (AMD EPYC), summing to 18 s.", "r²SCAN single point, 4 runs (252 k-points): from 27 s (48 atoms) to 82 s (47 atoms) on 16 vCPUs (AMD EPYC), summing to 3.6 min.", "r²SCAN relaxation in a fixed cell, 12 runs (3×3×3 k-mesh): from 11 s (47 atoms, 4 steps) to 35 s (47 atoms, 5 steps) on 16 vCPUs (AMD EPYC), summing to 4.6 min.", "Together these used 2.2 vCPU-hours.", "Its runs, timed or not, include those on the perfect crystal, but not any shared ones behind its elements' energies and its competing phases."]}}